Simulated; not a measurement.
{"series": "F atoms in place of O in amorphous In–Ga–Zn oxides with In:Ga = 1:3", "what_changes": "Zn's share of the cations, and the rate of cooling where the members' names differ in it", "about": "These values are gathered from the members' own records, and the series may have further members that aren't given here. A pair of members is compared in the methods that have both. The methods disagree on it if two put it in opposite orders, each by more than any stated margin, and it's otherwise too close to tell if one is within that margin. Signs are counted likewise. A percentage is null where the mean size is within the margin. Agreement between methods doesn't show that they're right.", "quantities": [{"quantity": "the mean over sites of the barrier of the lowest hop found at charge +1 (F moves to another place), in eV", "methods_and_checks": ["Plane-wave PAW DFT in our DFT code, in periodic amorphous cells of about 72 metal atoms that a learned potential quenched and r²SCAN relaxed. r²SCAN found the structures, and the hybrids are single points there. DD-PBE0 has 1/ε∞ of exact exchange, and HISS is a double range-separated hybrid. Each site is an O that was chosen at random, apart from its cell's others. \"HSE06, relaxed\" is no single point, but has each structure converged again in HSE06. At each charge DFT relaxed starting structures about the site. Where a first round of those gave a form of the wanted sort, with an even number of electrons, a learned potential proposed more. The lowest form of that sort was taken, which needn't be the lowest in the cell. Where hops were searched, it then settled, step by step, into any lower minimum that it reaches with its charge kept, either over less than 0.2 eV or, if that minimum is no hop away, by a way no higher than its lowest hop. The film wasn't annealed about it. At +1 it's the ion F⁻ at the chosen O's site, or within 2.5 Å of it. At −1, r²SCAN searched for a form that traps two further electrons on metals, of which one lies within 4.2 Å of that site or of the ion. Where there is none, or the level (+1/−1) lies over the conduction edge, it's a shallow donor as far as this search shows, and any such trap is at most metastable. Its starts had the ion at or beside its site, so that form and level are for an ion that has had no time to diffuse away. Parting into a neutral vacancy and a distant ion is often lower, and is estimated apart, where both were calculated. That adds the vacancy's formation energy to that of the added ion that is its cell's lowest in r²SCAN, with no interaction or barrier. Charge 0 wasn't searched, since all three traps of one electron that we tested gave it to the band in a larger cell. A hop moves the defect by over 1.5 Å, or changes which anions are bonded to each other. It keeps its charge all the way, and in r²SCAN has a barrier back of at least 0.15 eV. Ways on which the charge leaves for a band weren't aimed at, and don't count. A move of under 2.5 Å counts only if the ion both loses a metal and gains one. Changing places with an O was hardly searched. A hop may only cross the void that it's in, and leaving that can take several times as much, so the lowest doesn't show how mobile it is. Its hops were aimed at places between the film's atoms. Most leave its own site vacant, though an O may move in. Those by way of a second vacancy, which may be far lower, weren't searched. A hop's barrier is r²SCAN's highest saddle over the start, with no zero-point energy or correction for images. Where it has several, those within 0.1 eV of that one were tested too, and some lower ones, as where its prefactor is large. Its rate adds the waiting time over any of them that lengthens the wait by a quarter or more in some method. An untested one may still be the slowest. A rate is along that one way, and counts no time in any minimum but the start. A hop's end may fall further. A single hop may be undone, so these aren't the activation energies of diffusion. A hop is a site's lowest of its sort in r²SCAN, even where the defect would sooner ionise. A site has no value where none of that sort was converged, and may have none where its search suggests a lower one, so those that have one needn't be typical. Nor has it one in a method in which the hop is shallow, with a filled level at its start or a counted saddle over the conduction edge or within 0.3 eV of it. Of a site's hops that end with the same sort of bonds among anions, only the lowest counts, and none does where a lower way was left unjoined. Two sites that lead to one form and hop count once. The methods share their sites, so they can agree on a difference that is only the sites' scatter. At 14 sites of seven such defects in two compositions, r²SCAN's search was repeated with about twice the starts and paths. Two, of F and Cl in an O's place, found lower starts and hadn't ended. Of the others' 14 lowest barriers, eight stayed within 0.05 eV, and six fell, by 3 to 23%, so a lower hop is often missed. Converged again in cells four times as large, in r²SCAN at the lower cutoff, 13 barriers moved by 0.06 eV (root mean square; 4% of their mean), and one of them by about 20%. Another, which moves 26 atoms, didn't converge there. At the same structures, 94 r²SCAN barriers, none of them O₂'s, differed in VASP by 0.05 eV (root mean square; 4% of their mean), and the oxide ion's by 9%. Against the RPA at the same structures, 131 barriers of F, Cl, N₂ and the oxide ion differed by 8% in r²SCAN, 4% in HSE06, 5% in DD-PBE0 and 14% in HISS (root mean squares, over their mean of 1.3 eV). These defects' prefactors weren't tested, and nor was the harmonic approximation. We know of no measured barrier or rate that is surely this defect's, so these values are unchecked."], "members": [{"member": "In:Ga:Zn = 1:3:2, cooled at 10 K/ps", "note": "Over 11 of 16 sites, with a standard error of about 0.14. Those that have it needn't be typical.", "r²SCAN": 1.62, "HSE06": 1.63, "DD-PBE0": 1.65, "HISS": 1.72, "HSE06, relaxed": 1.63}, {"member": "In:Ga:Zn = 1:3:6, cooled at 10 K/ps", "note": "Over 16 of 16 sites, with a standard error of about 0.14.", "r²SCAN": 1.32, "HSE06": 1.37, "DD-PBE0": 1.39, "HISS": 1.44, "HSE06, relaxed": 1.38}], "agreement": {"margin": 0.2, "all methods": {"on_each_member's_sign": {"agree": 2, "disagree": 0}, "on_each_pair's_order": {"agree": 1, "disagree": 0}}, "HSE06 against r²SCAN": {"on_each_member's_sign": {"agree": 2, "disagree": 0}, "on_each_pair's_order": {"agree": 1, "disagree": 0}, "mean_difference": 0.03, "mean_absolute_difference_as_percent_of_the_mean_size": 2.0, "mean_absolute_difference_in_changes_between_members_as_percent_of_their_mean_size": 13.3}, "DD-PBE0 against r²SCAN": {"on_each_member's_sign": {"agree": 2, "disagree": 0}, "on_each_pair's_order": {"agree": 1, "disagree": 0}, "mean_difference": 0.05, "mean_absolute_difference_as_percent_of_the_mean_size": 3.4, "mean_absolute_difference_in_changes_between_members_as_percent_of_their_mean_size": 13.3}, "HISS against r²SCAN": {"on_each_member's_sign": {"agree": 2, "disagree": 0}, "on_each_pair's_order": {"agree": 1, "disagree": 0}, "mean_difference": 0.11, "mean_absolute_difference_as_percent_of_the_mean_size": 7.5, "mean_absolute_difference_in_changes_between_members_as_percent_of_their_mean_size": 6.7}, "HSE06, relaxed against r²SCAN": {"on_each_member's_sign": {"agree": 2, "disagree": 0}, "on_each_pair's_order": {"agree": 1, "disagree": 0}, "mean_difference": 0.035, "mean_absolute_difference_as_percent_of_the_mean_size": 2.4, "mean_absolute_difference_in_changes_between_members_as_percent_of_their_mean_size": 16.7}}}, {"quantity": "the mean over sites of log10 of the rate per second of the lowest hop found at charge +1 (F moves to another place), at 400 °C", "methods_and_checks": ["Plane-wave PAW DFT in our DFT code, in periodic amorphous cells of about 72 metal atoms that a learned potential quenched and r²SCAN relaxed. r²SCAN found the structures, and the hybrids are single points there. DD-PBE0 has 1/ε∞ of exact exchange, and HISS is a double range-separated hybrid. Each site is an O that was chosen at random, apart from its cell's others. \"HSE06, relaxed\" is no single point, but has each structure converged again in HSE06. At each charge DFT relaxed starting structures about the site. Where a first round of those gave a form of the wanted sort, with an even number of electrons, a learned potential proposed more. The lowest form of that sort was taken, which needn't be the lowest in the cell. Where hops were searched, it then settled, step by step, into any lower minimum that it reaches with its charge kept, either over less than 0.2 eV or, if that minimum is no hop away, by a way no higher than its lowest hop. The film wasn't annealed about it. At +1 it's the ion F⁻ at the chosen O's site, or within 2.5 Å of it. At −1, r²SCAN searched for a form that traps two further electrons on metals, of which one lies within 4.2 Å of that site or of the ion. Where there is none, or the level (+1/−1) lies over the conduction edge, it's a shallow donor as far as this search shows, and any such trap is at most metastable. Its starts had the ion at or beside its site, so that form and level are for an ion that has had no time to diffuse away. Parting into a neutral vacancy and a distant ion is often lower, and is estimated apart, where both were calculated. That adds the vacancy's formation energy to that of the added ion that is its cell's lowest in r²SCAN, with no interaction or barrier. Charge 0 wasn't searched, since all three traps of one electron that we tested gave it to the band in a larger cell. A hop moves the defect by over 1.5 Å, or changes which anions are bonded to each other. It keeps its charge all the way, and in r²SCAN has a barrier back of at least 0.15 eV. Ways on which the charge leaves for a band weren't aimed at, and don't count. A move of under 2.5 Å counts only if the ion both loses a metal and gains one. Changing places with an O was hardly searched. A hop may only cross the void that it's in, and leaving that can take several times as much, so the lowest doesn't show how mobile it is. Its hops were aimed at places between the film's atoms. Most leave its own site vacant, though an O may move in. Those by way of a second vacancy, which may be far lower, weren't searched. A hop's barrier is r²SCAN's highest saddle over the start, with no zero-point energy or correction for images. Where it has several, those within 0.1 eV of that one were tested too, and some lower ones, as where its prefactor is large. Its rate adds the waiting time over any of them that lengthens the wait by a quarter or more in some method. An untested one may still be the slowest. A rate is along that one way, and counts no time in any minimum but the start. A hop's end may fall further. A single hop may be undone, so these aren't the activation energies of diffusion. A hop is a site's lowest of its sort in r²SCAN, even where the defect would sooner ionise. A site has no value where none of that sort was converged, and may have none where its search suggests a lower one, so those that have one needn't be typical. Nor has it one in a method in which the hop is shallow, with a filled level at its start or a counted saddle over the conduction edge or within 0.3 eV of it. Of a site's hops that end with the same sort of bonds among anions, only the lowest counts, and none does where a lower way was left unjoined. Rates are from harmonic transition-state theory with quantum modes and no thermal expansion, times Skodje and Truhlar's tunnelling factor for a parabolic barrier. A prefactor is one saddle's rate divided by exp(−barrier/kT), so it includes the zero-point energy, which the barrier leaves out. Every method's rate has r²SCAN's prefactor, in which any other mode within 15 cm⁻¹ of zero counts as 15. Two sites that lead to one form and hop count once. The methods share their sites, so they can agree on a difference that is only the sites' scatter. At 14 sites of seven such defects in two compositions, r²SCAN's search was repeated with about twice the starts and paths. Two, of F and Cl in an O's place, found lower starts and hadn't ended. Of the others' 14 lowest barriers, eight stayed within 0.05 eV, and six fell, by 3 to 23%, so a lower hop is often missed. Converged again in cells four times as large, in r²SCAN at the lower cutoff, 13 barriers moved by 0.06 eV (root mean square; 4% of their mean), and one of them by about 20%. Another, which moves 26 atoms, didn't converge there. At the same structures, 94 r²SCAN barriers, none of them O₂'s, differed in VASP by 0.05 eV (root mean square; 4% of their mean), and the oxide ion's by 9%. Against the RPA at the same structures, 131 barriers of F, Cl, N₂ and the oxide ion differed by 8% in r²SCAN, 4% in HSE06, 5% in DD-PBE0 and 14% in HISS (root mean squares, over their mean of 1.3 eV). These defects' prefactors weren't tested, and nor was the harmonic approximation. We know of no measured barrier or rate that is surely this defect's, so these values are unchecked."], "members": [{"member": "In:Ga:Zn = 1:3:2, cooled at 10 K/ps", "note": "Over 11 of 16 sites, with a standard error of about 1.07. Those that have it needn't be typical.", "r²SCAN": 0.5, "HSE06": 0.5, "DD-PBE0": 0.3, "HISS": -0.2, "HSE06, relaxed": 0.5}, {"member": "In:Ga:Zn = 1:3:6, cooled at 10 K/ps", "note": "Over 16 of 16 sites, with a standard error of about 0.97.", "r²SCAN": 3.0, "HSE06": 2.6, "DD-PBE0": 2.5, "HISS": 2.2, "HSE06, relaxed": 2.6}], "agreement": {"margin": 1.51, "all methods": {"on_each_member's_sign": {"agree": 1, "disagree": 0, "too_close_to_tell": 1}, "on_each_pair's_order": {"agree": 1, "disagree": 0}}, "HSE06 against r²SCAN": {"on_each_member's_sign": {"agree": 1, "disagree": 0, "too_close_to_tell": 1}, "on_each_pair's_order": {"agree": 1, "disagree": 0}, "mean_difference": -0.2, "mean_absolute_difference_as_percent_of_the_mean_size": 11.4, "mean_absolute_difference_in_changes_between_members_as_percent_of_their_mean_size": 16.0}, "DD-PBE0 against r²SCAN": {"on_each_member's_sign": {"agree": 1, "disagree": 0, "too_close_to_tell": 1}, "on_each_pair's_order": {"agree": 1, "disagree": 0}, "mean_difference": -0.35, "mean_absolute_difference_as_percent_of_the_mean_size": 20.0, "mean_absolute_difference_in_changes_between_members_as_percent_of_their_mean_size": 12.0}, "HISS against r²SCAN": {"on_each_member's_sign": {"agree": 1, "disagree": 0, "too_close_to_tell": 1}, "on_each_pair's_order": {"agree": 1, "disagree": 0}, "mean_difference": -0.75, "mean_absolute_difference_as_percent_of_the_mean_size": 42.9, "mean_absolute_difference_in_changes_between_members_as_percent_of_their_mean_size": 4.0}, "HSE06, relaxed against r²SCAN": {"on_each_member's_sign": {"agree": 1, "disagree": 0, "too_close_to_tell": 1}, "on_each_pair's_order": {"agree": 1, "disagree": 0}, "mean_difference": -0.2, "mean_absolute_difference_as_percent_of_the_mean_size": 11.4, "mean_absolute_difference_in_changes_between_members_as_percent_of_their_mean_size": 16.0}}}, {"quantity": "the mean over sites of the level (+1/−1) from the conduction edge, in eV", "methods_and_checks": ["Plane-wave PAW DFT in our DFT code, in periodic amorphous cells of about 72 metal atoms that a learned potential quenched and r²SCAN relaxed. r²SCAN found the structures, and the hybrids are single points there. DD-PBE0 has 1/ε∞ of exact exchange, and HISS is a double range-separated hybrid. Each site is an O that was chosen at random, apart from its cell's others. \"HSE06, relaxed\" is no single point, but has each structure converged again in HSE06. At each charge DFT relaxed starting structures about the site. Where a first round of those gave a form of the wanted sort, with an even number of electrons, a learned potential proposed more. The lowest form of that sort was taken, which needn't be the lowest in the cell. Where hops were searched, it then settled, step by step, into any lower minimum that it reaches with its charge kept, either over less than 0.2 eV or, if that minimum is no hop away, by a way no higher than its lowest hop. The film wasn't annealed about it. At +1 it's the ion F⁻ at the chosen O's site, or within 2.5 Å of it. At −1, r²SCAN searched for a form that traps two further electrons on metals, of which one lies within 4.2 Å of that site or of the ion. Where there is none, or the level (+1/−1) lies over the conduction edge, it's a shallow donor as far as this search shows, and any such trap is at most metastable. Its starts had the ion at or beside its site, so that form and level are for an ion that has had no time to diffuse away. Parting into a neutral vacancy and a distant ion is often lower, and is estimated apart, where both were calculated. That adds the vacancy's formation energy to that of the added ion that is its cell's lowest in r²SCAN, with no interaction or barrier. Charge 0 wasn't searched, since all three traps of one electron that we tested gave it to the band in a larger cell. A formation energy has the Fermi level at the same method's conduction edge, counts F from ½F₂ and O from ½O₂ at rest, and has Kumagai and Oba's correction for a charge's images. A level (q/q′) is the Fermi level at which those charges' lowest forms tie. Unless they say otherwise, levels are counted from the same method's conduction edge in the perfect cell, with its atoms at rest, so a positive one is in the band. The valence edge is that cell's highest filled level, and a level under it means that the holes would rather be in the band. Two charges' forms may lie at different places, and what is calculated from both then includes the energy of that move. A site that has no such form, as one that traps nothing, has no value. Two sites that lead to one form count once. The methods share their sites, so they can agree on a difference that is only the sites' scatter. At 30 sites of ten such defects in three compositions, r²SCAN's search was repeated with up to twice the starts and other random shakes. Of their 55 forms, 51 kept their energy within 0.05 eV. The other four differed by 0.3 to 0.5 eV (20 to 35% of r²SCAN's mean gap), two each way, so a search can miss a lower form. The two that fell were among the five traps beside F or Cl, so the level (+1/−1) may well be too high, there by 0.15 eV. In cells four times as large, relaxed again in r²SCAN at the lower cutoff and with no new search, 55 formation energies moved by 0.13 eV, and 39 levels by 0.12 (root mean squares; both about 9% of that gap). Those of charged added O, of two holes and of two trapped electrons moved by up to 0.5. At the same structures, 16 r²SCAN levels differed in VASP by 0.04 eV, and 47 formation energies by 0.08 (root mean squares; 3 and 6% of that gap). From each method's conduction edge, 27 two-electron levels of added O, and of N, F or Cl in an O's place, lay on average 0.60 eV higher in r²SCAN than in the RPA with G₀W₀'s edge, and 0.42 higher in HSE06 (20 and 14% of G₀W₀'s gap). DD-PBE0's and HISS's differed from the RPA's by 2 and 4% of it (root mean squares). No energy or level of this defect in an amorphous film was compared with a measurement, so those and their trends with composition are unchecked. In crystals, the enthalpies of making ZnF₂ and GaF₃ from their metals' oxides and F₂, with O₂ given off, were compared with measured ones, at 298 K and with r²SCAN's harmonic modes. HSE06's were 2.5% off (0.05 eV for each F; a root mean square), within our bar of 0.2 eV, r²SCAN's and DD-PBE0's 3%, and HISS's 6%. In crystalline In₂O₃ and ZnO, r²SCAN's search found no form that traps further electrons. That agrees with measured films of In₂O₃ and (Mg,Zn)O, in which F is a shallow donor, though most of their F gives no carrier. HSE06's gap of amorphous InGaZnO₄ is 21% under measured ones, and DD-PBE0's and HISS's are 8 to 9% over."], "members": [{"member": "In:Ga:Zn = 1:3:2, cooled at 10 K/ps", "note": "Over 14 of 16 sites, with a standard error of about 0.05. At 4 of the 14 the trap is shallow in r²SCAN, and a larger cell may not hold it. Hops were searched at 16 sites, which lets a form settle lower.", "r²SCAN": 0.58, "HSE06": 0.36, "DD-PBE0": -0.09, "HISS": 0.08, "HSE06, relaxed": 0.33}, {"member": "In:Ga:Zn = 1:3:6, cooled at 10 K/ps", "note": "Over 16 of 16 sites, with a standard error of about 0.05. At 11 of the 16 the trap is shallow in r²SCAN, and a larger cell may not hold it. Hops were searched at 16 sites, which lets a form settle lower.", "r²SCAN": 0.73, "HSE06": 0.52, "DD-PBE0": 0.09, "HISS": 0.25, "HSE06, relaxed": 0.49}], "agreement": {"margin": 0.07, "all methods": {"on_each_member's_sign": {"agree": 1, "disagree": 1}, "on_each_pair's_order": {"agree": 1, "disagree": 0}}, "HSE06 against r²SCAN": {"on_each_member's_sign": {"agree": 2, "disagree": 0}, "on_each_pair's_order": {"agree": 1, "disagree": 0}, "mean_difference": -0.215, "mean_absolute_difference_as_percent_of_the_mean_size": 32.8, "mean_absolute_difference_in_changes_between_members_as_percent_of_their_mean_size": 6.7}, "DD-PBE0 against r²SCAN": {"on_each_member's_sign": {"agree": 1, "disagree": 1}, "on_each_pair's_order": {"agree": 1, "disagree": 0}, "mean_difference": -0.655, "mean_absolute_difference_as_percent_of_the_mean_size": 100.0, "mean_absolute_difference_in_changes_between_members_as_percent_of_their_mean_size": 20.0}, "HISS against r²SCAN": {"on_each_member's_sign": {"agree": 2, "disagree": 0}, "on_each_pair's_order": {"agree": 1, "disagree": 0}, "mean_difference": -0.49, "mean_absolute_difference_as_percent_of_the_mean_size": 74.8, "mean_absolute_difference_in_changes_between_members_as_percent_of_their_mean_size": 13.3}, "HSE06, relaxed against r²SCAN": {"on_each_member's_sign": {"agree": 2, "disagree": 0}, "on_each_pair's_order": {"agree": 1, "disagree": 0}, "mean_difference": -0.245, "mean_absolute_difference_as_percent_of_the_mean_size": 37.4, "mean_absolute_difference_in_changes_between_members_as_percent_of_their_mean_size": 6.7}}}, {"quantity": "the mean over sites of the formation energy at charge +1, in eV", "methods_and_checks": ["Plane-wave PAW DFT in our DFT code, in periodic amorphous cells of about 72 metal atoms that a learned potential quenched and r²SCAN relaxed. r²SCAN found the structures, and the hybrids are single points there. DD-PBE0 has 1/ε∞ of exact exchange, and HISS is a double range-separated hybrid. Each site is an O that was chosen at random, apart from its cell's others. \"HSE06, relaxed\" is no single point, but has each structure converged again in HSE06. At each charge DFT relaxed starting structures about the site. Where a first round of those gave a form of the wanted sort, with an even number of electrons, a learned potential proposed more. The lowest form of that sort was taken, which needn't be the lowest in the cell. Where hops were searched, it then settled, step by step, into any lower minimum that it reaches with its charge kept, either over less than 0.2 eV or, if that minimum is no hop away, by a way no higher than its lowest hop. The film wasn't annealed about it. At +1 it's the ion F⁻ at the chosen O's site, or within 2.5 Å of it. At −1, r²SCAN searched for a form that traps two further electrons on metals, of which one lies within 4.2 Å of that site or of the ion. Where there is none, or the level (+1/−1) lies over the conduction edge, it's a shallow donor as far as this search shows, and any such trap is at most metastable. Its starts had the ion at or beside its site, so that form and level are for an ion that has had no time to diffuse away. Parting into a neutral vacancy and a distant ion is often lower, and is estimated apart, where both were calculated. That adds the vacancy's formation energy to that of the added ion that is its cell's lowest in r²SCAN, with no interaction or barrier. Charge 0 wasn't searched, since all three traps of one electron that we tested gave it to the band in a larger cell. A formation energy has the Fermi level at the same method's conduction edge, counts F from ½F₂ and O from ½O₂ at rest, and has Kumagai and Oba's correction for a charge's images. A level (q/q′) is the Fermi level at which those charges' lowest forms tie. Unless they say otherwise, levels are counted from the same method's conduction edge in the perfect cell, with its atoms at rest, so a positive one is in the band. The valence edge is that cell's highest filled level, and a level under it means that the holes would rather be in the band. Two charges' forms may lie at different places, and what is calculated from both then includes the energy of that move. A site that has no such form, as one that traps nothing, has no value. Two sites that lead to one form count once. The methods share their sites, so they can agree on a difference that is only the sites' scatter. At 30 sites of ten such defects in three compositions, r²SCAN's search was repeated with up to twice the starts and other random shakes. Of their 55 forms, 51 kept their energy within 0.05 eV. The other four differed by 0.3 to 0.5 eV (20 to 35% of r²SCAN's mean gap), two each way, so a search can miss a lower form. The two that fell were among the five traps beside F or Cl, so the level (+1/−1) may well be too high, there by 0.15 eV. In cells four times as large, relaxed again in r²SCAN at the lower cutoff and with no new search, 55 formation energies moved by 0.13 eV, and 39 levels by 0.12 (root mean squares; both about 9% of that gap). Those of charged added O, of two holes and of two trapped electrons moved by up to 0.5. At the same structures, 16 r²SCAN levels differed in VASP by 0.04 eV, and 47 formation energies by 0.08 (root mean squares; 3 and 6% of that gap). From each method's conduction edge, 27 two-electron levels of added O, and of N, F or Cl in an O's place, lay on average 0.60 eV higher in r²SCAN than in the RPA with G₀W₀'s edge, and 0.42 higher in HSE06 (20 and 14% of G₀W₀'s gap). DD-PBE0's and HISS's differed from the RPA's by 2 and 4% of it (root mean squares). No energy or level of this defect in an amorphous film was compared with a measurement, so those and their trends with composition are unchecked. In crystals, the enthalpies of making ZnF₂ and GaF₃ from their metals' oxides and F₂, with O₂ given off, were compared with measured ones, at 298 K and with r²SCAN's harmonic modes. HSE06's were 2.5% off (0.05 eV for each F; a root mean square), within our bar of 0.2 eV, r²SCAN's and DD-PBE0's 3%, and HISS's 6%. In crystalline In₂O₃ and ZnO, r²SCAN's search found no form that traps further electrons. That agrees with measured films of In₂O₃ and (Mg,Zn)O, in which F is a shallow donor, though most of their F gives no carrier. HSE06's gap of amorphous InGaZnO₄ is 21% under measured ones, and DD-PBE0's and HISS's are 8 to 9% over."], "members": [{"member": "In:Ga:Zn = 1:3:2, cooled at 10 K/ps", "note": "Over 15 of 16 sites, with a standard error of about 0.10. Hops were searched at 16 sites, which lets a form settle lower.", "r²SCAN": -0.57, "HSE06": -0.28, "DD-PBE0": 0.19, "HISS": 0.15, "HSE06, relaxed": -0.25}, {"member": "In:Ga:Zn = 1:3:6, cooled at 10 K/ps", "note": "Over 16 of 16 sites, with a standard error of about 0.08. Hops were searched at 16 sites, which lets a form settle lower.", "r²SCAN": -0.84, "HSE06": -0.58, "DD-PBE0": -0.15, "HISS": -0.23, "HSE06, relaxed": -0.55}], "agreement": {"margin": 0.14, "all methods": {"on_each_member's_sign": {"agree": 1, "disagree": 1}, "on_each_pair's_order": {"agree": 1, "disagree": 0}}, "HSE06 against r²SCAN": {"on_each_member's_sign": {"agree": 2, "disagree": 0}, "on_each_pair's_order": {"agree": 1, "disagree": 0}, "mean_difference": 0.275, "mean_absolute_difference_as_percent_of_the_mean_size": 39.0, "mean_absolute_difference_in_changes_between_members_as_percent_of_their_mean_size": 11.1}, "DD-PBE0 against r²SCAN": {"on_each_member's_sign": {"agree": 1, "disagree": 1}, "on_each_pair's_order": {"agree": 1, "disagree": 0}, "mean_difference": 0.725, "mean_absolute_difference_as_percent_of_the_mean_size": 102.8, "mean_absolute_difference_in_changes_between_members_as_percent_of_their_mean_size": 25.9}, "HISS against r²SCAN": {"on_each_member's_sign": {"agree": 1, "disagree": 1}, "on_each_pair's_order": {"agree": 1, "disagree": 0}, "mean_difference": 0.665, "mean_absolute_difference_as_percent_of_the_mean_size": 94.3, "mean_absolute_difference_in_changes_between_members_as_percent_of_their_mean_size": 40.7}, "HSE06, relaxed against r²SCAN": {"on_each_member's_sign": {"agree": 2, "disagree": 0}, "on_each_pair's_order": {"agree": 1, "disagree": 0}, "mean_difference": 0.305, "mean_absolute_difference_as_percent_of_the_mean_size": 43.3, "mean_absolute_difference_in_changes_between_members_as_percent_of_their_mean_size": 11.1}}}, {"quantity": "the mean over sites of the formation energy at charge −1, in eV", "methods_and_checks": ["Plane-wave PAW DFT in our DFT code, in periodic amorphous cells of about 72 metal atoms that a learned potential quenched and r²SCAN relaxed. r²SCAN found the structures, and the hybrids are single points there. DD-PBE0 has 1/ε∞ of exact exchange, and HISS is a double range-separated hybrid. Each site is an O that was chosen at random, apart from its cell's others. \"HSE06, relaxed\" is no single point, but has each structure converged again in HSE06. At each charge DFT relaxed starting structures about the site. Where a first round of those gave a form of the wanted sort, with an even number of electrons, a learned potential proposed more. The lowest form of that sort was taken, which needn't be the lowest in the cell. Where hops were searched, it then settled, step by step, into any lower minimum that it reaches with its charge kept, either over less than 0.2 eV or, if that minimum is no hop away, by a way no higher than its lowest hop. The film wasn't annealed about it. At +1 it's the ion F⁻ at the chosen O's site, or within 2.5 Å of it. At −1, r²SCAN searched for a form that traps two further electrons on metals, of which one lies within 4.2 Å of that site or of the ion. Where there is none, or the level (+1/−1) lies over the conduction edge, it's a shallow donor as far as this search shows, and any such trap is at most metastable. Its starts had the ion at or beside its site, so that form and level are for an ion that has had no time to diffuse away. Parting into a neutral vacancy and a distant ion is often lower, and is estimated apart, where both were calculated. That adds the vacancy's formation energy to that of the added ion that is its cell's lowest in r²SCAN, with no interaction or barrier. Charge 0 wasn't searched, since all three traps of one electron that we tested gave it to the band in a larger cell. A formation energy has the Fermi level at the same method's conduction edge, counts F from ½F₂ and O from ½O₂ at rest, and has Kumagai and Oba's correction for a charge's images. A level (q/q′) is the Fermi level at which those charges' lowest forms tie. Unless they say otherwise, levels are counted from the same method's conduction edge in the perfect cell, with its atoms at rest, so a positive one is in the band. The valence edge is that cell's highest filled level, and a level under it means that the holes would rather be in the band. Two charges' forms may lie at different places, and what is calculated from both then includes the energy of that move. A site that has no such form, as one that traps nothing, has no value. Two sites that lead to one form count once. The methods share their sites, so they can agree on a difference that is only the sites' scatter. At 30 sites of ten such defects in three compositions, r²SCAN's search was repeated with up to twice the starts and other random shakes. Of their 55 forms, 51 kept their energy within 0.05 eV. The other four differed by 0.3 to 0.5 eV (20 to 35% of r²SCAN's mean gap), two each way, so a search can miss a lower form. The two that fell were among the five traps beside F or Cl, so the level (+1/−1) may well be too high, there by 0.15 eV. In cells four times as large, relaxed again in r²SCAN at the lower cutoff and with no new search, 55 formation energies moved by 0.13 eV, and 39 levels by 0.12 (root mean squares; both about 9% of that gap). Those of charged added O, of two holes and of two trapped electrons moved by up to 0.5. At the same structures, 16 r²SCAN levels differed in VASP by 0.04 eV, and 47 formation energies by 0.08 (root mean squares; 3 and 6% of that gap). From each method's conduction edge, 27 two-electron levels of added O, and of N, F or Cl in an O's place, lay on average 0.60 eV higher in r²SCAN than in the RPA with G₀W₀'s edge, and 0.42 higher in HSE06 (20 and 14% of G₀W₀'s gap). DD-PBE0's and HISS's differed from the RPA's by 2 and 4% of it (root mean squares). No energy or level of this defect in an amorphous film was compared with a measurement, so those and their trends with composition are unchecked. In crystals, the enthalpies of making ZnF₂ and GaF₃ from their metals' oxides and F₂, with O₂ given off, were compared with measured ones, at 298 K and with r²SCAN's harmonic modes. HSE06's were 2.5% off (0.05 eV for each F; a root mean square), within our bar of 0.2 eV, r²SCAN's and DD-PBE0's 3%, and HISS's 6%. In crystalline In₂O₃ and ZnO, r²SCAN's search found no form that traps further electrons. That agrees with measured films of In₂O₃ and (Mg,Zn)O, in which F is a shallow donor, though most of their F gives no carrier. HSE06's gap of amorphous InGaZnO₄ is 21% under measured ones, and DD-PBE0's and HISS's are 8 to 9% over."], "members": [{"member": "In:Ga:Zn = 1:3:2, cooled at 10 K/ps", "note": "Over 15 of 16 sites, with a standard error of about 0.12. At 4 of the 15 the trap is shallow in r²SCAN, and a larger cell may not hold it. Hops were searched at 16 sites, which lets a form settle lower.", "r²SCAN": 0.62, "HSE06": 0.46, "DD-PBE0": 0.03, "HISS": 0.33, "HSE06, relaxed": 0.43}, {"member": "In:Ga:Zn = 1:3:6, cooled at 10 K/ps", "note": "Over 16 of 16 sites, with a standard error of about 0.10. At 11 of the 16 the trap is shallow in r²SCAN, and a larger cell may not hold it. Hops were searched at 16 sites, which lets a form settle lower.", "r²SCAN": 0.63, "HSE06": 0.45, "DD-PBE0": 0.03, "HISS": 0.27, "HSE06, relaxed": 0.42}], "agreement": {"margin": 0.17, "all methods": {"on_each_member's_sign": {"agree": 0, "disagree": 0, "too_close_to_tell": 2}, "on_each_pair's_order": {"agree": 0, "disagree": 0, "too_close_to_tell": 1}}, "HSE06 against r²SCAN": {"on_each_member's_sign": {"agree": 2, "disagree": 0}, "on_each_pair's_order": {"agree": 0, "disagree": 0, "too_close_to_tell": 1}, "mean_difference": -0.17, "mean_absolute_difference_as_percent_of_the_mean_size": 27.2, "mean_absolute_difference_in_changes_between_members_as_percent_of_their_mean_size": null}, "DD-PBE0 against r²SCAN": {"on_each_member's_sign": {"agree": 0, "disagree": 0, "too_close_to_tell": 2}, "on_each_pair's_order": {"agree": 0, "disagree": 0, "too_close_to_tell": 1}, "mean_difference": -0.595, "mean_absolute_difference_as_percent_of_the_mean_size": 95.2, "mean_absolute_difference_in_changes_between_members_as_percent_of_their_mean_size": null}, "HISS against r²SCAN": {"on_each_member's_sign": {"agree": 2, "disagree": 0}, "on_each_pair's_order": {"agree": 0, "disagree": 0, "too_close_to_tell": 1}, "mean_difference": -0.325, "mean_absolute_difference_as_percent_of_the_mean_size": 52.0, "mean_absolute_difference_in_changes_between_members_as_percent_of_their_mean_size": null}, "HSE06, relaxed against r²SCAN": {"on_each_member's_sign": {"agree": 2, "disagree": 0}, "on_each_pair's_order": {"agree": 0, "disagree": 0, "too_close_to_tell": 1}, "mean_difference": -0.2, "mean_absolute_difference_as_percent_of_the_mean_size": 32.0, "mean_absolute_difference_in_changes_between_members_as_percent_of_their_mean_size": null}}}, {"quantity": "the mean over sites of the Fermi level at which the ion at charge +1 would take two electrons and part into a neutral vacancy and a distant ion, from the conduction edge, in eV", "methods_and_checks": ["Plane-wave PAW DFT in our DFT code, in periodic amorphous cells of about 72 metal atoms that a learned potential quenched and r²SCAN relaxed. r²SCAN found the structures, and the hybrids are single points there. DD-PBE0 has 1/ε∞ of exact exchange, and HISS is a double range-separated hybrid. Each site is an O that was chosen at random, apart from its cell's others. \"HSE06, relaxed\" is no single point, but has each structure converged again in HSE06. At each charge DFT relaxed starting structures about the site. Where a first round of those gave a form of the wanted sort, with an even number of electrons, a learned potential proposed more. The lowest form of that sort was taken, which needn't be the lowest in the cell. Where hops were searched, it then settled, step by step, into any lower minimum that it reaches with its charge kept, either over less than 0.2 eV or, if that minimum is no hop away, by a way no higher than its lowest hop. The film wasn't annealed about it. At +1 it's the ion F⁻ at the chosen O's site, or within 2.5 Å of it. At −1, r²SCAN searched for a form that traps two further electrons on metals, of which one lies within 4.2 Å of that site or of the ion. Where there is none, or the level (+1/−1) lies over the conduction edge, it's a shallow donor as far as this search shows, and any such trap is at most metastable. Its starts had the ion at or beside its site, so that form and level are for an ion that has had no time to diffuse away. Parting into a neutral vacancy and a distant ion is often lower, and is estimated apart, where both were calculated. That adds the vacancy's formation energy to that of the added ion that is its cell's lowest in r²SCAN, with no interaction or barrier. Charge 0 wasn't searched, since all three traps of one electron that we tested gave it to the band in a larger cell. A formation energy has the Fermi level at the same method's conduction edge, counts F from ½F₂ and O from ½O₂ at rest, and has Kumagai and Oba's correction for a charge's images. A level (q/q′) is the Fermi level at which those charges' lowest forms tie. Unless they say otherwise, levels are counted from the same method's conduction edge in the perfect cell, with its atoms at rest, so a positive one is in the band. The valence edge is that cell's highest filled level, and a level under it means that the holes would rather be in the band. Two charges' forms may lie at different places, and what is calculated from both then includes the energy of that move. A site that has no such form, as one that traps nothing, has no value. Two sites that lead to one form count once. The methods share their sites, so they can agree on a difference that is only the sites' scatter. At 30 sites of ten such defects in three compositions, r²SCAN's search was repeated with up to twice the starts and other random shakes. Of their 55 forms, 51 kept their energy within 0.05 eV. The other four differed by 0.3 to 0.5 eV (20 to 35% of r²SCAN's mean gap), two each way, so a search can miss a lower form. The two that fell were among the five traps beside F or Cl, so the level (+1/−1) may well be too high, there by 0.15 eV. In cells four times as large, relaxed again in r²SCAN at the lower cutoff and with no new search, 55 formation energies moved by 0.13 eV, and 39 levels by 0.12 (root mean squares; both about 9% of that gap). Those of charged added O, of two holes and of two trapped electrons moved by up to 0.5. At the same structures, 16 r²SCAN levels differed in VASP by 0.04 eV, and 47 formation energies by 0.08 (root mean squares; 3 and 6% of that gap). From each method's conduction edge, 27 two-electron levels of added O, and of N, F or Cl in an O's place, lay on average 0.60 eV higher in r²SCAN than in the RPA with G₀W₀'s edge, and 0.42 higher in HSE06 (20 and 14% of G₀W₀'s gap). DD-PBE0's and HISS's differed from the RPA's by 2 and 4% of it (root mean squares). No energy or level of this defect in an amorphous film was compared with a measurement, so those and their trends with composition are unchecked. In crystals, the enthalpies of making ZnF₂ and GaF₃ from their metals' oxides and F₂, with O₂ given off, were compared with measured ones, at 298 K and with r²SCAN's harmonic modes. HSE06's were 2.5% off (0.05 eV for each F; a root mean square), within our bar of 0.2 eV, r²SCAN's and DD-PBE0's 3%, and HISS's 6%. In crystalline In₂O₃ and ZnO, r²SCAN's search found no form that traps further electrons. That agrees with measured films of In₂O₃ and (Mg,Zn)O, in which F is a shallow donor, though most of their F gives no carrier. HSE06's gap of amorphous InGaZnO₄ is 21% under measured ones, and DD-PBE0's and HISS's are 8 to 9% over."], "members": [{"member": "In:Ga:Zn = 1:3:2, cooled at 10 K/ps", "note": "Over 13 of 16 sites, with a standard error of about 0.06. Hops were searched at 16 sites, which lets a form settle lower.", "r²SCAN": 0.45, "HSE06": 0.22, "DD-PBE0": -0.24, "HISS": -0.09, "HSE06, relaxed": 0.19}, {"member": "In:Ga:Zn = 1:3:6, cooled at 10 K/ps", "note": "Over 14 of 16 sites, with a standard error of about 0.06. At 1 of the 14 the vacancy is shallow in r²SCAN. Hops were searched at 16 sites, which lets a form settle lower.", "r²SCAN": 0.53, "HSE06": 0.32, "DD-PBE0": -0.11, "HISS": 0.04, "HSE06, relaxed": 0.29}], "agreement": {"margin": 0.09, "all methods": {"on_each_member's_sign": {"agree": 0, "disagree": 2}, "on_each_pair's_order": {"agree": 0, "disagree": 0, "too_close_to_tell": 1}}, "HSE06 against r²SCAN": {"on_each_member's_sign": {"agree": 2, "disagree": 0}, "on_each_pair's_order": {"agree": 0, "disagree": 0, "too_close_to_tell": 1}, "mean_difference": -0.22, "mean_absolute_difference_as_percent_of_the_mean_size": 44.9, "mean_absolute_difference_in_changes_between_members_as_percent_of_their_mean_size": null}, "DD-PBE0 against r²SCAN": {"on_each_member's_sign": {"agree": 0, "disagree": 2}, "on_each_pair's_order": {"agree": 0, "disagree": 0, "too_close_to_tell": 1}, "mean_difference": -0.665, "mean_absolute_difference_as_percent_of_the_mean_size": 135.7, "mean_absolute_difference_in_changes_between_members_as_percent_of_their_mean_size": null}, "HISS against r²SCAN": {"on_each_member's_sign": {"agree": 0, "disagree": 0, "too_close_to_tell": 2}, "on_each_pair's_order": {"agree": 0, "disagree": 0, "too_close_to_tell": 1}, "mean_difference": -0.515, "mean_absolute_difference_as_percent_of_the_mean_size": 105.1, "mean_absolute_difference_in_changes_between_members_as_percent_of_their_mean_size": null}, "HSE06, relaxed against r²SCAN": {"on_each_member's_sign": {"agree": 2, "disagree": 0}, "on_each_pair's_order": {"agree": 0, "disagree": 0, "too_close_to_tell": 1}, "mean_difference": -0.25, "mean_absolute_difference_as_percent_of_the_mean_size": 51.0, "mean_absolute_difference_in_changes_between_members_as_percent_of_their_mean_size": null}}}, {"quantity": "the mean over sites of the energy of filling the same site's vacancy from ½F₂, from charge 0 to +1, with electrons at the conduction edge, in eV", "methods_and_checks": ["Plane-wave PAW DFT in our DFT code, in periodic amorphous cells of about 72 metal atoms that a learned potential quenched and r²SCAN relaxed. r²SCAN found the structures, and the hybrids are single points there. DD-PBE0 has 1/ε∞ of exact exchange, and HISS is a double range-separated hybrid. Each site is an O that was chosen at random, apart from its cell's others. \"HSE06, relaxed\" is no single point, but has each structure converged again in HSE06. At each charge DFT relaxed starting structures about the site. Where a first round of those gave a form of the wanted sort, with an even number of electrons, a learned potential proposed more. The lowest form of that sort was taken, which needn't be the lowest in the cell. Where hops were searched, it then settled, step by step, into any lower minimum that it reaches with its charge kept, either over less than 0.2 eV or, if that minimum is no hop away, by a way no higher than its lowest hop. The film wasn't annealed about it. At +1 it's the ion F⁻ at the chosen O's site, or within 2.5 Å of it. At −1, r²SCAN searched for a form that traps two further electrons on metals, of which one lies within 4.2 Å of that site or of the ion. Where there is none, or the level (+1/−1) lies over the conduction edge, it's a shallow donor as far as this search shows, and any such trap is at most metastable. Its starts had the ion at or beside its site, so that form and level are for an ion that has had no time to diffuse away. Parting into a neutral vacancy and a distant ion is often lower, and is estimated apart, where both were calculated. That adds the vacancy's formation energy to that of the added ion that is its cell's lowest in r²SCAN, with no interaction or barrier. Charge 0 wasn't searched, since all three traps of one electron that we tested gave it to the band in a larger cell. A formation energy has the Fermi level at the same method's conduction edge, counts F from ½F₂ and O from ½O₂ at rest, and has Kumagai and Oba's correction for a charge's images. A level (q/q′) is the Fermi level at which those charges' lowest forms tie. Unless they say otherwise, levels are counted from the same method's conduction edge in the perfect cell, with its atoms at rest, so a positive one is in the band. The valence edge is that cell's highest filled level, and a level under it means that the holes would rather be in the band. Two charges' forms may lie at different places, and what is calculated from both then includes the energy of that move. A site that has no such form, as one that traps nothing, has no value. Two sites that lead to one form count once. The methods share their sites, so they can agree on a difference that is only the sites' scatter. At 30 sites of ten such defects in three compositions, r²SCAN's search was repeated with up to twice the starts and other random shakes. Of their 55 forms, 51 kept their energy within 0.05 eV. The other four differed by 0.3 to 0.5 eV (20 to 35% of r²SCAN's mean gap), two each way, so a search can miss a lower form. The two that fell were among the five traps beside F or Cl, so the level (+1/−1) may well be too high, there by 0.15 eV. In cells four times as large, relaxed again in r²SCAN at the lower cutoff and with no new search, 55 formation energies moved by 0.13 eV, and 39 levels by 0.12 (root mean squares; both about 9% of that gap). Those of charged added O, of two holes and of two trapped electrons moved by up to 0.5. At the same structures, 16 r²SCAN levels differed in VASP by 0.04 eV, and 47 formation energies by 0.08 (root mean squares; 3 and 6% of that gap). From each method's conduction edge, 27 two-electron levels of added O, and of N, F or Cl in an O's place, lay on average 0.60 eV higher in r²SCAN than in the RPA with G₀W₀'s edge, and 0.42 higher in HSE06 (20 and 14% of G₀W₀'s gap). DD-PBE0's and HISS's differed from the RPA's by 2 and 4% of it (root mean squares). No energy or level of this defect in an amorphous film was compared with a measurement, so those and their trends with composition are unchecked. In crystals, the enthalpies of making ZnF₂ and GaF₃ from their metals' oxides and F₂, with O₂ given off, were compared with measured ones, at 298 K and with r²SCAN's harmonic modes. HSE06's were 2.5% off (0.05 eV for each F; a root mean square), within our bar of 0.2 eV, r²SCAN's and DD-PBE0's 3%, and HISS's 6%. In crystalline In₂O₃ and ZnO, r²SCAN's search found no form that traps further electrons. That agrees with measured films of In₂O₃ and (Mg,Zn)O, in which F is a shallow donor, though most of their F gives no carrier. HSE06's gap of amorphous InGaZnO₄ is 21% under measured ones, and DD-PBE0's and HISS's are 8 to 9% over."], "members": [{"member": "In:Ga:Zn = 1:3:2, cooled at 10 K/ps", "note": "Over 12 of 16 sites, with a standard error of about 0.10. Those that have it needn't be typical. Hops were searched at 16 sites, which lets a form settle lower.", "r²SCAN": -4.4, "HSE06": -3.95, "DD-PBE0": -3.57, "HISS": -3.98, "HSE06, relaxed": -3.91}, {"member": "In:Ga:Zn = 1:3:6, cooled at 10 K/ps", "note": "Over 14 of 16 sites, with a standard error of about 0.09. Hops were searched at 16 sites, which lets a form settle lower.", "r²SCAN": -4.61, "HSE06": -4.2, "DD-PBE0": -3.85, "HISS": -4.29, "HSE06, relaxed": -4.17}], "agreement": {"margin": 0.14, "all methods": {"on_each_member's_sign": {"agree": 2, "disagree": 0}, "on_each_pair's_order": {"agree": 1, "disagree": 0}}, "HSE06 against r²SCAN": {"on_each_member's_sign": {"agree": 2, "disagree": 0}, "on_each_pair's_order": {"agree": 1, "disagree": 0}, "mean_difference": 0.43, "mean_absolute_difference_as_percent_of_the_mean_size": 9.5, "mean_absolute_difference_in_changes_between_members_as_percent_of_their_mean_size": 19.0}, "DD-PBE0 against r²SCAN": {"on_each_member's_sign": {"agree": 2, "disagree": 0}, "on_each_pair's_order": {"agree": 1, "disagree": 0}, "mean_difference": 0.795, "mean_absolute_difference_as_percent_of_the_mean_size": 17.6, "mean_absolute_difference_in_changes_between_members_as_percent_of_their_mean_size": 33.3}, "HISS against r²SCAN": {"on_each_member's_sign": {"agree": 2, "disagree": 0}, "on_each_pair's_order": {"agree": 1, "disagree": 0}, "mean_difference": 0.37, "mean_absolute_difference_as_percent_of_the_mean_size": 8.2, "mean_absolute_difference_in_changes_between_members_as_percent_of_their_mean_size": 47.6}, "HSE06, relaxed against r²SCAN": {"on_each_member's_sign": {"agree": 2, "disagree": 0}, "on_each_pair's_order": {"agree": 1, "disagree": 0}, "mean_difference": 0.465, "mean_absolute_difference_as_percent_of_the_mean_size": 10.3, "mean_absolute_difference_in_changes_between_members_as_percent_of_their_mean_size": 23.8}}}, {"quantity": "the mean over sites of the energy of filling the same site's vacancy from ½F₂, from charge +2 to +1, with electrons at the conduction edge, in eV", "methods_and_checks": ["Plane-wave PAW DFT in our DFT code, in periodic amorphous cells of about 72 metal atoms that a learned potential quenched and r²SCAN relaxed. r²SCAN found the structures, and the hybrids are single points there. DD-PBE0 has 1/ε∞ of exact exchange, and HISS is a double range-separated hybrid. Each site is an O that was chosen at random, apart from its cell's others. \"HSE06, relaxed\" is no single point, but has each structure converged again in HSE06. At each charge DFT relaxed starting structures about the site. Where a first round of those gave a form of the wanted sort, with an even number of electrons, a learned potential proposed more. The lowest form of that sort was taken, which needn't be the lowest in the cell. Where hops were searched, it then settled, step by step, into any lower minimum that it reaches with its charge kept, either over less than 0.2 eV or, if that minimum is no hop away, by a way no higher than its lowest hop. The film wasn't annealed about it. At +1 it's the ion F⁻ at the chosen O's site, or within 2.5 Å of it. At −1, r²SCAN searched for a form that traps two further electrons on metals, of which one lies within 4.2 Å of that site or of the ion. Where there is none, or the level (+1/−1) lies over the conduction edge, it's a shallow donor as far as this search shows, and any such trap is at most metastable. Its starts had the ion at or beside its site, so that form and level are for an ion that has had no time to diffuse away. Parting into a neutral vacancy and a distant ion is often lower, and is estimated apart, where both were calculated. That adds the vacancy's formation energy to that of the added ion that is its cell's lowest in r²SCAN, with no interaction or barrier. Charge 0 wasn't searched, since all three traps of one electron that we tested gave it to the band in a larger cell. A formation energy has the Fermi level at the same method's conduction edge, counts F from ½F₂ and O from ½O₂ at rest, and has Kumagai and Oba's correction for a charge's images. A level (q/q′) is the Fermi level at which those charges' lowest forms tie. Unless they say otherwise, levels are counted from the same method's conduction edge in the perfect cell, with its atoms at rest, so a positive one is in the band. The valence edge is that cell's highest filled level, and a level under it means that the holes would rather be in the band. Two charges' forms may lie at different places, and what is calculated from both then includes the energy of that move. A site that has no such form, as one that traps nothing, has no value. Two sites that lead to one form count once. The methods share their sites, so they can agree on a difference that is only the sites' scatter. At 30 sites of ten such defects in three compositions, r²SCAN's search was repeated with up to twice the starts and other random shakes. Of their 55 forms, 51 kept their energy within 0.05 eV. The other four differed by 0.3 to 0.5 eV (20 to 35% of r²SCAN's mean gap), two each way, so a search can miss a lower form. The two that fell were among the five traps beside F or Cl, so the level (+1/−1) may well be too high, there by 0.15 eV. In cells four times as large, relaxed again in r²SCAN at the lower cutoff and with no new search, 55 formation energies moved by 0.13 eV, and 39 levels by 0.12 (root mean squares; both about 9% of that gap). Those of charged added O, of two holes and of two trapped electrons moved by up to 0.5. At the same structures, 16 r²SCAN levels differed in VASP by 0.04 eV, and 47 formation energies by 0.08 (root mean squares; 3 and 6% of that gap). From each method's conduction edge, 27 two-electron levels of added O, and of N, F or Cl in an O's place, lay on average 0.60 eV higher in r²SCAN than in the RPA with G₀W₀'s edge, and 0.42 higher in HSE06 (20 and 14% of G₀W₀'s gap). DD-PBE0's and HISS's differed from the RPA's by 2 and 4% of it (root mean squares). No energy or level of this defect in an amorphous film was compared with a measurement, so those and their trends with composition are unchecked. In crystals, the enthalpies of making ZnF₂ and GaF₃ from their metals' oxides and F₂, with O₂ given off, were compared with measured ones, at 298 K and with r²SCAN's harmonic modes. HSE06's were 2.5% off (0.05 eV for each F; a root mean square), within our bar of 0.2 eV, r²SCAN's and DD-PBE0's 3%, and HISS's 6%. In crystalline In₂O₃ and ZnO, r²SCAN's search found no form that traps further electrons. That agrees with measured films of In₂O₃ and (Mg,Zn)O, in which F is a shallow donor, though most of their F gives no carrier. HSE06's gap of amorphous InGaZnO₄ is 21% under measured ones, and DD-PBE0's and HISS's are 8 to 9% over."], "members": [{"member": "In:Ga:Zn = 1:3:2, cooled at 10 K/ps", "note": "Over 12 of 16 sites, with a standard error of about 0.19. Those that have it needn't be typical. Hops were searched at 16 sites, which lets a form settle lower.", "r²SCAN": -4.57, "HSE06": -4.63, "DD-PBE0": -5.19, "HISS": -5.36, "HSE06, relaxed": -4.66}, {"member": "In:Ga:Zn = 1:3:6, cooled at 10 K/ps", "note": "Over 13 of 16 sites, with a standard error of about 0.09. Hops were searched at 16 sites, which lets a form settle lower.", "r²SCAN": -4.56, "HSE06": -4.63, "DD-PBE0": -5.15, "HISS": -5.29, "HSE06, relaxed": -4.65}], "agreement": {"margin": 0.27, "all methods": {"on_each_member's_sign": {"agree": 2, "disagree": 0}, "on_each_pair's_order": {"agree": 0, "disagree": 0, "too_close_to_tell": 1}}, "HSE06 against r²SCAN": {"on_each_member's_sign": {"agree": 2, "disagree": 0}, "on_each_pair's_order": {"agree": 0, "disagree": 0, "too_close_to_tell": 1}, "mean_difference": -0.065, "mean_absolute_difference_as_percent_of_the_mean_size": 1.4, "mean_absolute_difference_in_changes_between_members_as_percent_of_their_mean_size": null}, "DD-PBE0 against r²SCAN": {"on_each_member's_sign": {"agree": 2, "disagree": 0}, "on_each_pair's_order": {"agree": 0, "disagree": 0, "too_close_to_tell": 1}, "mean_difference": -0.605, "mean_absolute_difference_as_percent_of_the_mean_size": 13.3, "mean_absolute_difference_in_changes_between_members_as_percent_of_their_mean_size": null}, "HISS against r²SCAN": {"on_each_member's_sign": {"agree": 2, "disagree": 0}, "on_each_pair's_order": {"agree": 0, "disagree": 0, "too_close_to_tell": 1}, "mean_difference": -0.76, "mean_absolute_difference_as_percent_of_the_mean_size": 16.6, "mean_absolute_difference_in_changes_between_members_as_percent_of_their_mean_size": null}, "HSE06, relaxed against r²SCAN": {"on_each_member's_sign": {"agree": 2, "disagree": 0}, "on_each_pair's_order": {"agree": 0, "disagree": 0, "too_close_to_tell": 1}, "mean_difference": -0.09, "mean_absolute_difference_as_percent_of_the_mean_size": 2.0, "mean_absolute_difference_in_changes_between_members_as_percent_of_their_mean_size": null}}}]}